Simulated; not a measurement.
{"material": "P-3m1 Ca(OH)₂(0001) on monolayer WS₂", "what": "A dielectric film's permittivity, and the inverse capacitance of its ideal interface, calculated in r²SCAN+rVV10", "check_against_measurements": "The interface capacitance from this method failed its check against measurements, so it is only an ideal, abrupt interface's and shouldn't be taken for a real device's. On six measured capacitors it did worse than guessing, being about 60 m²/F too low for two of amorphous Al₂O₃, for which sapphire stood in, and from 7 too low to 9 too high for the others. The permittivities were far better than guessing, but also missed the bars that were set beforehand: the static one through a few crystals with soft modes, and the electronic one narrowly.", "cell": {"method": "Both lattices are from r²SCAN+rVV10 in VASP, and the channel is strained to fit the film. This is the pair's smallest fit, whose faces needn't be those that would grow. The learned potential PET-MAD, with D3's dispersion, relaxed 32 placings and chose the endings and how the two lie, on a thicker channel that was then cut to one layer. r²SCAN+rVV10 in our DFT code then relaxed the stack to 0.01 eV/Å, within any symmetry that it nearly had, and with the channel's furthest plane of atoms held where that potential left it. The DFT runs have no spin. It wasn't searched for unstable modes, and nothing tests whether the two would react.", "film": {"bulk_lattice_lengths_A": [3.573, 3.573, 4.729], "atoms": 75, "thickness_between_outer_atoms_A": 23.2, "plane_at_the_interface_before_relaxing": "3 H"}, "channel": {"bulk_lattice_lengths_A": [3.167, 3.167, 12.419], "atoms": 12, "thickness_between_outer_atoms_A": 3.2, "plane_at_the_interface_before_relaxing": "4 S", "strain_in_the_plane": "−2.3% and −2.3%"}, "shortest_distance_across": "2.55 Å, from the channel's S to the film's H"}, "definitions": "The permittivity is along the film's normal. For a film of thickness t, 1/C per area is t/(ε ε₀) plus this one interface's inverse capacitance, and a capacitor's other interface adds its own. t counts from where the film would begin if all its atoms had the density of its middle, and each Å by which that plane is moved into the film adds 11.29/ε m²/F. A negative value only means that the film acts thinner than t. The added oxide thickness is the same quantity in Å of SiO₂. The channel's quantum capacitance is left out, and is a further term in series, which can be far larger. Here t counts from 2.06 Å above the channel's highest atom. Our DFT code's own output counts t from the input's dielectric_boundary, midway between the two sides, so it prints another value.", "with_relaxed_ions": {"method": "r²SCAN+rVV10, on 6×6 k-points with 0.026 eV of Fermi–Dirac smearing. A charged sheet over the film draws in 3×10¹² electrons per cm², and the values come from a straight line through the potential's change in the film. The ions relax in its field, at 0 K, with the film free along its normal and in shear but clamped in its plane. Constant forces cancel those that the first relaxation left.", "program": "Our DFT code (PAW, 500 eV)", "known_error": "The permittivity was a median of 4% from measurements at room temperature, on 39 crystals, but four of the five measured above 30 came out 18 to 110% too high. The inverse capacitance failed its check, and in trials on about 40 stacks a thicker film, a tighter relaxation or an electrode's finer k-mesh moved it by up to 0.8 m²/F, but for one that then fell into another structure.", "errors_from_the_lines_bend_and_any_leak_alone": {"permittivity": 0.0006, "inverse_capacitance_m2_per_F": 0.004}, "static_permittivity": 4.32, "inverse_interface_capacitance_m2_per_F": 9.0, "added_oxide_thickness_A": 3.1}, "with_frozen_ions": {"method": "r²SCAN+rVV10, on 6×6 k-points with 0.026 eV of Fermi–Dirac smearing. A charged sheet over the film draws in 3×10¹² electrons per cm², and the values come from a straight line through the potential's change in the film. The ions are frozen.", "program": "Our DFT code (PAW, 500 eV)", "known_error": "The permittivity was 5% too high on average, against 36 measured crystals. This inverse capacitance wasn't compared with measurements. A k-mesh twice as fine moved it by up to 0.3 m²/F on ten electrodes. VASP repeated it within 0.5 on five of the six stacks that had a value in both codes.", "errors_from_the_lines_bend_and_any_leak_alone": {"permittivity": 0.0004, "inverse_capacitance_m2_per_F": 0.009}, "electronic_permittivity": 2.49, "inverse_interface_capacitance_m2_per_F": 8.8, "added_oxide_thickness_A": 3.0}, "bulk_crystal": {"method": "The dielectric response of the film's bulk crystal in r²SCAN+rVV10, along the film's normal, at 0 K and in a fixed cell", "program": "our DFT code", "known_error": "Against measurements, the electronic value was 5% too high on average (41 crystals). The static one was a median of 5% off (43), but up to 60% too high where a mode is soft, and over three times too high in rutile.", "warnings": ["Some of these results are doubtful; see the notes after them."], "pressure_at_this_lattice_GPa": 0.1, "static_permittivity": 4.34, "electronic_permittivity": 2.49, "notes_on_the_results": {"warnings": ["The static dielectric tensor may be off by 0.2% because a polar mode is soft. Rerun with .accuracy('high') and without any SCF tolerance, then compare the two tensors."]}}, "structure": {"about": "As relaxed above. The first 75 atoms are the film's.", "cell_in_the_plane_A": [[0.0, 6.188], [-5.359, -3.094]], "symbols": "H O Ca O H H O Ca O H H O Ca O H H O Ca O H H O Ca O H H O Ca O H H O Ca O H H O Ca O H H O Ca O H H O Ca O H H O Ca O H H O Ca O H H O Ca O H H O Ca O H H O Ca O H S W S S W S S W S S W S", "positions_A": "-1.79 1.00 34.76; -1.79 1.02 33.80; -3.57 -0.01 32.66; -3.57 2.06 31.52; -3.52 2.09 30.56; -1.79 0.96 30.00; -1.79 1.02 29.04; -3.57 -0.01 27.89; -3.57 2.06 26.76; -3.51 2.11 25.80; -1.81 0.94 25.25; -1.79 1.02 24.28; -3.57 -0.01 23.13; -3.57 2.06 22.00; -3.52 2.12 21.04; -1.82 0.95 20.49; -1.79 1.02 19.53; -3.57 -0.01 18.36; -3.57 2.06 17.24; -3.54 2.13 16.28; -1.84 0.95 15.73; -1.79 1.02 14.77; -3.57 -0.01 13.59; -3.57 2.06 12.49; -3.56 2.12 11.54; -3.60 4.13 34.76; -3.58 4.12 33.80; -5.36 3.09 32.66; -5.36 -1.03 31.52; -0.06 2.09 30.56; -3.63 -2.03 30.00; -3.58 -2.07 29.04; 0.00 -0.01 27.89; -0.01 2.06 26.76; -0.08 2.08 25.80; -3.64 -2.01 25.25; -3.58 -2.06 24.28; 0.00 -0.01 23.14; -0.01 2.06 22.00; -0.08 2.07 21.04; -3.63 -2.00 20.49; -3.58 -2.06 19.53; 0.00 -0.01 18.38; -0.01 2.06 17.24; -0.09 2.05 16.28; -3.61 -1.99 15.73; -3.58 -2.06 14.77; 0.00 -0.01 13.63; -0.01 2.06 12.49; -0.06 2.04 11.54; -5.34 1.04 34.76; -5.35 1.03 33.80; -1.79 3.09 32.68; -1.79 5.15 31.52; -1.78 5.09 30.56; 0.06 4.15 30.00; 0.00 4.12 29.04; -1.79 3.09 27.92; -1.79 5.15 26.76; -1.77 5.07 25.80; 0.08 4.15 25.25; 0.00 4.12 24.28; -1.79 3.09 23.17; -1.79 5.15 22.00; -1.76 5.07 21.04; 0.08 4.13 20.49; 0.00 4.12 19.53; -1.79 3.09 18.41; -1.79 5.15 17.24; -1.74 5.08 16.28; -5.27 1.02 15.73; -5.36 1.02 14.77; -1.79 3.09 13.65; -1.78 5.14 12.49; -1.74 5.11 11.54; -3.57 3.09 6.00; -2.68 1.54 7.59; -3.58 3.09 9.18; -3.57 -0.01 6.00; -2.68 4.64 7.59; -3.57 -0.01 9.19; -0.89 4.63 6.00; 0.00 3.09 7.59; -0.89 4.63 9.18; -0.90 1.54 6.00; 0.00 6.18 7.59; -0.90 1.54 9.18"}, "run_times": ["structure search with the learned potential PET-MAD and D3 (99 atoms): 178 s on 16 vCPUs (AMD EPYC).", "r²SCAN+rVV10 relaxation of the stack in our DFT code (87 atoms): 228 s on 16 vCPUs (AMD EPYC).", "r²SCAN+rVV10 gating of the stack with frozen ions in our DFT code (87 atoms): 156 s on 16 vCPUs (AMD EPYC).", "r²SCAN+rVV10 gating of the stack with relaxed ions in our DFT code (87 atoms): 533 s on 16 vCPUs (AMD EPYC).", "r²SCAN+rVV10 dielectric response of the bulk crystal in our DFT code (5 atoms): 19 s on 16 vCPUs (AMD EPYC)."]}